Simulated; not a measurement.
{"formula": "K6Si2O7", "space_group": "P2_1/c", "property": "point defect", "of": {"defect": "Al on Si's site"}, "method": {"name": "r²SCAN supercell at one k-point, searched from several starting structures in PBEsol, corrected for its size, and set against HSE06's band edges", "program": "VASP 6.6.1, with our DFT code for the band edges and the permittivity, and pydefect 0.10.1 for the correction", "known_error": "Twenty-four acceptors' levels were 0.26 eV from measured ones on average, and mostly too deep, and localised holes were up to 0.8 eV too deep; formation energies were 0.5 eV off for Schottky and Frenkel pairs, nearly all in halides, and a like calculation of neutral oxygen vacancies was 0.8 eV off."}, "notes": ["Charges from +1 to −1 were calculated, in a supercell of 60 atoms whose images lie 10.9 Å apart. There, at one mean-value k-point, away from Γ, VASP relaxed eleven defect structures with PBEsol, and then, with r²SCAN, the best at each charge that the defect held. A relaxation stops, often at its first step in the second functional, once it is predicted to gain under 4 meV more in the first or 8 meV in the second, and that gain is counted. One that runs out of steps may have up to 50 meV left. The size correction (after Kumagai and Oba) uses a static permittivity of 6.3 to 7.8 by axis.", "The remaining notes are on the crystal's structure and ground state.", "The gap in r²SCAN is typically 20 to 30% too narrow, by our tests."], "caution": "Some of these results are doubtful; see the notes after them.", "values": {"host_band_gap_eV": 5.25, "stable_charges": [0, -1], "further_charges_may_be_stable": true, "transition_levels": [{"charges": "0/-1", "above_valence_band_eV": 2.3, "below_conduction_band_eV": 2.95, "kind": "hole localised at the defect"}], "formation_energy_with_fermi_level_at_valence_band_top_eV": {"+1": 1.07, "0": 0.44, "-1": 2.74}, "formation_energy_with_fermi_level_in_mid_gap_eV": 0.12, "growth_for_these_energies": {"favours_the_defect": "most", "chemical_potentials_from_elements_at_0_K_eV": {"Al": -7.46, "Si": -9.16}, "in_equilibrium_with": ["O₂ gas at 1000 K and 1 bar", "solid K₄SiO₄ from the Materials Project", "solid KAlO₂ from the Materials Project"]}, "unpaired_electrons": {"0": 1, "-1": 0}, "capture_of_a_carrier": {"charge_before": 0, "captures": "electron", "zero_phonon_line_eV": 2.95, "relaxation_energy_eV": 1.15, "mean_phonon_energy_meV": 56, "huang_rhys_factor": 20.4, "classical_barrier_to_nonradiative_capture_eV": 0.71, "emission_peak_if_radiative_eV": 1.8, "emission_width_at_300_K_eV": 0.67}}, "structure": {"cell": {"a": 6.436, "b": 8.87, "c": 10.855, "beta": 124.88}, "sites": [["K", "4e", 0.1028, 0.2179, 0.2224], ["K", "4e", 0.2931, 0.5262, 0.0454], ["K", "4e", 0.4708, 0.149, 0.0857], ["Si", "4e", 0.174, 0.636, 0.6263], ["O", "2a", 0, 0, 0], ["O", "4e", 0.0054, 0.2147, 0.4346], ["O", "4e", 0.2391, 0.5818, 0.7878], ["O", "4e", 0.4279, 0.6589, 0.6287]], "relaxed_in": "r²SCAN", "starting_structure": "a measured one from the Crystallography Open Database"}, "ground_state": {"method": "r²SCAN", "program": "our DFT code", "energy_above_hull_meV_per_atom": 0, "magnetic_order": "none"}, "notes_on_the_results": {"notes": ["Aligned by the mean electrostatic potential, HSE06's valence-band top lies 0.78 eV below r²SCAN's, and its conduction-band bottom 0.22 eV above r²SCAN's, whose gap is 4.24 eV with the supercell's settings. Unless it is said below, a deep level stays put while those edges move, so its depth changes by that edge's shift.", "At the level (0/−1) the hole is localised on a pair of O that were 2.89 Å apart. Its energy is taken from the orbital that it empties, in the distorted cell with that orbital filled, since r²SCAN would spread it out, and moves with the valence-band top from r²SCAN to HSE06. It isn't known whether the defect can turn positive, since no starting structure put a second hole into the first one's distortion.", "At a charge of −1, it has 4 O at 1.74 to 1.80 Å, where Si had 4 O at 1.62 to 1.68 Å. At a charge of 0 the defect has the localised hole. It is shared by two O, which close from 2.89 to 2.57 Å and hold 43% of its orbital each.", "At a charge of +1 it or the atoms near it can rearrange, but the best such structure that was found misses being stable by 0.63 eV where it comes nearest: it has 4 O at 1.67 to 1.79 Å, where Si had 4 O at 1.62 to 1.68 Å, and lies 0.3 Å off the site, and one O atom has moved 1.0 Å off its site, and two O have formed a bond of 1.56 Å.", "At a charge of 0 the defect can capture an electron from the conduction-band bottom, which frees 2.95 eV. The atoms then move, by 2.5 amu^½ Å in mass-weighted distance, and give 1.15 eV to phonons, so the emission peaks at 1.80 eV. Of that relaxation, 0.47 eV is the correction for the cell's size, mostly for the ions' polarisation beyond it. The motion and its forces are only those within the cell. By the forces that set off that motion, the phonons' mean energy is 56 meV, and so the Huang–Rhys factor is 20. That makes the band 0.60 eV wide at half its height in the cold, and 0.67 eV at 300 K. The two states' parabolas cross 0.71 eV up, which is the classical barrier to capture without light. Any error in HSE06's gap passes into these energies. Stiff modes rule the phonons' mean energy, so the Huang–Rhys factor is a lower bound. In our tests in GaN, this method's emission peaks were 0.15 to 0.9 eV too low.", "By this method a hole also traps itself in the perfect crystal, by 0.83 eV, so no more than the rest of its depth binds it to the defect.", "O₂ is taken as no richer than at 1000 K and 1 bar, and all else is at 0 K. With the Fermi level less than 2.51 eV below the conduction-band bottom its energy is below zero, so it would form until it had pushed the Fermi level back.", "Only the nearest neighbours are listed, so longer bonds may be left out. HSE06 often makes so wide a gap too narrow, by a few tenths of an eV or, in the widest, by over 2 eV, so levels may lie further from one edge or both than is given, and one just inside the true gap may be missed. The edges' error also passes into the formation energies of charged states, and of those with a shallow or localised carrier."]}, "run_times": {"this_property": ["Our DFT code, r²SCAN single point (30 atoms, 24 k-points): 13 s on 4 vCPUs (AMD EPYC).", "Our DFT code, HSE06 single point (30 atoms, 12 k-points): 91 s on 16 vCPUs (AMD EPYC).", "Our DFT code, r²SCAN single point with band energies (30 atoms, 40 k-points, bands at 4 k-points): 10 s on 16 vCPUs (AMD EPYC).", "Our DFT code, r²SCAN DFPT Γ-point phonons, permittivity and Born charges with their ground state (30 atoms, 24 k-points, further k-points of its own for the field's response): 84 s on 16 vCPUs (AMD EPYC).", "pydefect, finite-size charge corrections, 17 runs: 2 to 3 s each on 4 vCPUs (Intel Xeon), summing to 37 s.", "Its runs, timed or not, include those on the perfect crystal, and any on an element, but not those behind its hull of competing phases."]}}